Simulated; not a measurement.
{"formula": "Ba2AgTeO6", "space_group": "I4/m", "property": "altermagnetism and spin splitting", "method": {"name": "r²SCAN", "program": "dft", "known_error": "Its classing of a given order agreed with a second analysis for all 137 antiferromagnets in our tests, so it is as sure as the calculated order and structure."}, "notes": ["These values belong to the calculated collinear order, which may well not be the real one, and another order would have others.", "In the calculated order, spins are opposed in half of the Ag–Ag pairs at 5.74 Å and in half at 6.04 Å. The real crystal's pattern can be another.", "The values leave out spin–orbit coupling.", "The remaining notes are on the crystal's structure and ground state.", "r²SCAN can choose the wrong magnetic order, or give one to a crystal that really has none."], "caution": "The crystal's structure or ground state is in some doubt; see the notes after the results.", "values": {"is_altermagnet": false, "largest_spin_moment_within_a_sphere_μB": 0.41}, "structure": {"cell": {"a": 5.741, "c": 8.952}, "sites": [["Ag", "2a", 0, 0, 0], ["Ba", "4d", 0, 0.5, 0.25], ["Te", "2b", 0, 0, 0.5], ["O", "4e", 0, 0, 0.2858], ["O", "8h", 0.2197, 0.3081, 0]], "relaxed_in": "r²SCAN", "starting_structure": "a calculated one, made by putting other elements into a structure from the Materials Project or the Crystallography Open Database and relaxing it with the learned potential PET-OMat"}, "ground_state": {"method": "r²SCAN", "program": "dft", "energy_above_hull_meV_per_atom": 0, "magnetic_order": "antiferromagnetic"}, "notes_on_the_results": {"notes": ["It isn't an altermagnet, since a translation takes one spin's atoms to the other's, which makes the two spins' bands the same at every k-point. None of the orders that were searched is one.", "The remaining notes are on the crystal's structure and ground state.", "Without a U, the gap in r²SCAN of a compound with moments on an open d shell can be several times too narrow."]}}